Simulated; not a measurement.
{"formula": "Ac3AlS6", "space_group": "Cmc2_1", "property": "orbital make-up of the electronic states", "method": {"name": "r²SCAN+rVV10, with Löwdin's projections of the states", "program": "our DFT code", "known_error": "In our tests on 61 crystals, our DFT code and VASP agreed within 0.05 eV on a centre and 1 point on a share nine times in ten, but another choice of orbitals often changes a share by 10 to 60% of itself, and typically moves a centre by 0.1 eV, or by 0.3 for an early metal's d and 0.7 for a metal's p."}, "notes": ["Our DFT code projects the states on free atoms' orbitals, made orthogonal by Löwdin's method, and our own script averages over energy, so counts and shares are approximate.", "A shell's centre is the mean energy of the middle 80% of its filled states, over all its element's atoms, and its marks are the means around their 10% and 90% points. Its count includes its share of the bonds, so a formally empty shell has one too.", "Energies are from the valence-band top, and states are counted down to −12 eV, or −17 for Al 3p, Ac 6d and S 3p. A shell may have gaps between its marks, so its centre is a mean and needn't be a level. Weight in a distant band can pull a mark far out, and the centre too.", "The shares of the highest filled and the lowest empty state are means over any states that are degenerate with them. Those within 0.3 eV can differ, since a flatter band nearby can outweigh that state.", "The rest of the states lies in shells that aren't named, such as most elements' outer s, or in no orbital, as between the atoms. Most metals' empty p shells aren't projected on, so their neighbours' counts and shares take in part of that weight.", "The d shell of Ac is wide enough to take in part of the neighbours' states, so its weight in the filled states can be too high.", "The f shell of Ac is empty in the free atom, so its count is mixed in from other states, and its weight in the filled states depends much on the projection.", "r²SCAN puts the empty f levels of Ac too low, so their share of the lowest empty states can be too high.", "The values leave out spin–orbit coupling.", "The remaining notes are on the crystal's structure and ground state.", "The gap in r²SCAN+rVV10 is typically 20 to 30% too narrow, by our tests."], "structure": {"cell": {"a": 11.466, "b": 14.296, "c": 6.878}, "sites": [["Al", "4a", 0, 0.1947, 0], ["Ac", "4a", 0, 0.3937, 0.3898], ["Ac", "8b", 0.1862, 0.1031, 0.4506], ["S", "4a", 0, 0.0453, 0.1208], ["S", "4a", 0, 0.2146, 0.674], ["S", "8b", 0.156, 0.2587, 0.1506], ["S", "8b", 0.1598, 0.4813, 0.6718]], "relaxed_in": "r²SCAN+rVV10", "starting_structure": "a calculated one from the Alexandria database"}, "values": {"filled_shells": {"Al 3p": {"electrons_per_atom": 1.6, "centre_eV": null, "lower_mark_eV": null, "upper_mark_eV": -2.1}, "Ac 6d": {"electrons_per_atom": 1.7, "centre_eV": null, "lower_mark_eV": null, "upper_mark_eV": -1.1}, "Ac 5f": {"electrons_per_atom": 0.5, "centre_eV": -2.35, "lower_mark_eV": -10.2, "upper_mark_eV": -0.5}, "S 3p": {"electrons_per_atom": 4.7, "centre_eV": -1.76, "lower_mark_eV": -3.6, "upper_mark_eV": -0.6}}, "shares_within_0.3_eV_of_the_valence_band_top_percent": {"S 3p": 84, "Ac 6d": 7, "Ac 5f": 6, "the rest": 2}, "shares_within_0.3_eV_of_the_conduction_band_bottom_percent": {"Ac 6d": 71, "S 3p": 7, "Ac 5f": 7, "Al 3p": 3, "the rest": 12}, "shares_of_the_highest_filled_state_percent": {"S 3p": 87, "Ac 5f": 6, "Ac 6d": 4, "the rest": 2}, "shares_of_the_lowest_empty_state_percent": {"Ac 6d": 76, "S 3p": 6, "Ac 5f": 6, "Al 3p": 2, "the rest": 10}}, "ground_state": {"method": "r²SCAN+rVV10", "program": "our DFT code", "energy_above_hull_meV_per_atom": 23, "magnetic_order": "none"}, "notes_on_the_results": {"notes": ["Part of Al 3p lies far down, among the s bands, which pull its lower mark down to −12.6 eV, and can pull its centre too, which comes out at −6.01 eV, so neither is given as a value.", "Part of Ac 6d lies far down, among the s bands, which pull its lower mark down to −11.8 eV, and can pull its centre too, which comes out at −3.53 eV, so neither is given as a value."]}, "run_times": {"this_property": ["Our DFT code, r²SCAN+rVV10 single point with density of states (20 atoms, 36 k-points, 392-point k-mesh for the density of states): 2.9 min on 16 vCPUs (Intel Xeon)."]}}